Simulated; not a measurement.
{"formula": "FeNi", "space_group": "Pmmn", "property": "plasma frequency and Fermi velocity", "method": {"name": "r²SCAN", "program": "The DFT code and BoltzTraP2 26.3.1", "known_error": "In our tests on 28 metals, its plasma frequencies missed the measured ones by 13% in the median and were mostly too high, most of all in the magnets Fe and FeSn, at 1.7 and 2.6 times the measured."}, "notes": ["BoltzTraP2 interpolated the bands from 715 irreducible k-points. The sums over the Fermi surface are at 300 K, without spin–orbit coupling. The plasma frequency is Drude's, unscreened. All electrons are taken to have one mean free path λ, which isn't calculated. Correlations that make electrons heavier are left out.", "These are the figures of the magnetic order that is given, and can change much with that order.", "The remaining notes are on the crystal's structure and ground state.", "r²SCAN puts the magnetic metals Cr, Fe and Co too low in energy beside many of their compounds, so one that has been made can seem unstable, most of all where that element is among its competing phases.", "r²SCAN can give a metal moments that are too large, or that the real one lacks, and can choose the wrong order."], "caution": "The crystal's structure or ground state is in some doubt; see the notes after the results.", "values": {"plasma_frequency_eV": 6.42, "rms_fermi_velocity_1e5_m_per_s": 5.11, "resistivity_times_mean_free_path_1e-16_ohm_m2": 8.18, "lowest_plasma_frequency_eV": 5.71, "highest_plasma_frequency_eV": 6.79, "resistivity_times_mean_free_path_along_best_axis_1e-16_ohm_m2": 6.78, "resistivity_times_mean_free_path_along_worst_axis_1e-16_ohm_m2": 12.7, "spin_polarisation_of_current_percent": 63}, "structure": {"origin_choice": 2, "cell": {"a": 2.602, "b": 3.275, "c": 5.281}, "sites": [["Fe", "2a", 0.25, 0.25, 0.1371], ["Ni", "2a", 0.25, 0.25, 0.6261]], "relaxed_in": "r²SCAN", "starting_structure": "a calculated one from the Alexandria database"}, "ground_state": {"method": "r²SCAN", "program": "dft", "energy_above_hull_meV_per_atom": 62, "magnetic_order": "ferromagnetic"}, "notes_on_the_results": {"notes": ["The plasma frequency is 6.79 eV along b, 6.70 along a and 5.71 along c, with a root mean square of 6.42.", "The resistivity times λ is 6.78 × 10⁻¹⁶ Ω m² along b, 7.12 along a and 12.7 along c, with a harmonic mean of 8.18.", "The mean plasma frequency is 5.80 eV for the majority spin and 2.75 eV for the minority spin, which add in squares. In these sums the two spins have 0.13 and 0.54 states per eV and atom, with root-mean-square velocities of 10.4 and 2.45 × 10⁵ m/s. With one relaxation time, the current's spin polarisation is 63%, in favour of the majority spin.", "The remaining notes are on the crystal's structure and ground state.", "The crystal lies 62 meV per atom above another structure of this formula, a measured one (COD 9010017) in space group P4/mmm."]}, "run_times": {"this_property": ["r²SCAN single point with band energies, 3 runs (4 atoms, 4,536 k-points, spin-polarised): from 17 s (bands at 273 k-points) to 22 s (bands at 715 k-points) on 16 vCPUs (AMD EPYC), summing to 59 s.", "BoltzTraP2, band interpolation and Boltzmann transport, 2 runs (4 atoms, 11 bands): 17 s (273 irreducible k-points) and 21 s (715 irreducible k-points) on 4 vCPUs (Intel Xeon).", "Together these used 18 vCPU-minutes."]}}